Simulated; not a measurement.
{"formula": "CaPdPtAl5", "space_group": "Imm2", "property": "orbital make-up of the electronic states", "method": {"name": "r²SCAN, with Löwdin's projections of the states", "program": "our DFT code", "known_error": "In our tests on 61 crystals, our DFT code and VASP agreed within 0.05 eV on a centre and 1 point on a share nine times in ten, but another choice of orbitals often changes a share by 10 to 60% of itself, and typically moves a centre by 0.1 eV, or by 0.3 for an early metal's d and 0.7 for a metal's p."}, "notes": ["Our DFT code projects the states on free atoms' orbitals, made orthogonal by Löwdin's method, and our own script averages over energy, so counts and shares are approximate.", "A shell's centre is the mean energy of the middle 80% of its filled states, over all its element's atoms, and its marks are the means around their 10% and 90% points. Its count includes its share of the bonds, so a formally empty shell has one too.", "Energies are from the Fermi level, and states are counted down to −12 eV, or −17 for Al 3p. A shell may have gaps between its marks, so its centre is a mean and needn't be a level. Weight in a distant band can pull a mark far out, and the centre too.", "Densities of states are of both spins, and are converged to about 5%, except beside narrow peaks and in dips. Those at the Fermi level are averaged over about 0.1 eV, so beside a steep edge they take in its tail.", "The rest of the states lies in shells that aren't named, such as most elements' outer s, or in no orbital, as between the atoms. Most metals' empty p shells aren't projected on, so their neighbours' counts and shares take in part of that weight.", "The empty d shell of Ca is projected on for the shares, and not for the counts.", "The d shell of Ca is wide enough to take in part of the neighbours' states, so its weight at the Fermi level can be too high.", "These states are calculated without spin–orbit coupling, which would split Pt 5d."], "values": {"filled_shells": {"Pd 4d": {"electrons_per_atom": 9.4, "centre_eV": -4.24, "lower_mark_eV": -5.5, "upper_mark_eV": -2.6}, "Pt 5d": {"electrons_per_atom": 9.1, "centre_eV": -4.4, "lower_mark_eV": -5.8, "upper_mark_eV": -2.4}, "Al 3p": {"electrons_per_atom": 2.3, "centre_eV": -3.51, "lower_mark_eV": -7.6, "upper_mark_eV": -0.6}}, "states_at_the_fermi_level_per_eV_per_atom": 0.28, "mean_states_per_eV_per_atom_in_ranges_from_the_fermi_level": {"−1.5 to 0 eV": 0.42, "−0.3 to 0 eV": 0.36, "0 to 0.3 eV": 0.24, "0 to 1.5 eV": 0.26}, "shares_at_the_fermi_level_percent": {"Al 3p": 58, "Ca 3d": 10, "Pt 5d": 7, "Pd 4d": 6, "the rest": 18}, "states_at_the_fermi_level_per_eV_per_atom_of_its_element": {"Ca 3d": 0.23, "Pd 4d": 0.13, "Pt 5d": 0.16, "Al 3p": 0.26}}, "structure": {"cell": {"a": 4.014, "b": 7.376, "c": 9.839}, "sites": [["Ca", "2a", 0, 0, 0], ["Pd", "2b", 0, 0.5, 0.243], ["Pt", "2b", 0, 0.5, 0.7539], ["Al", "2b", 0, 0.5, -0.0006], ["Al", "4d", 0, 0.1885, 0.3444], ["Al", "4d", 0, 0.1897, 0.6493]], "relaxed_in": "r²SCAN", "starting_structure": "a calculated one from the Open Quantum Materials Database"}, "ground_state": {"method": "r²SCAN", "program": "our DFT code", "energy_above_hull_meV_per_atom": 60, "magnetic_order": "none"}, "notes_on_the_results": {"notes": ["Within 1.5 eV of the Fermi level the density of states, per eV and atom and averaged over about 0.1 eV, is highest (0.47) at −1.40 eV. Within 1.5 eV of the Fermi level it is lowest (0.23) at the upper end of that range."]}, "run_times": {"this_property": ["Our DFT code, r²SCAN single point with density of states, 2 runs (8 atoms, 10×10×10 k-mesh, 19×19×19 k-mesh for the density of states): 52 to 55 s each on 16 vCPUs (AMD EPYC).", "Of these, the runs added for the analysis of the shells (methods run: r²SCAN) used 15 vCPU-minutes.", "Of these, the runs added for the analysis of the Fermi level (methods run: r²SCAN) used 14 vCPU-minutes.", "A calculation may also rest on runs that weren't added for it."]}}